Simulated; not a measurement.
{"formula": "PrZn2PN4", "space_group": "I-42m", "property": "refractive index and optical absorption", "method": {"name": "r²SCAN by independent particles, moved to HSE06's gap, without excitons, local fields, phonons or spin–orbit coupling", "program": "our DFT code", "known_error": "We have no test with 4f electrons held in the core, and in our tests on 54 other crystals with direct gaps over 1.2 eV, it missed the refractive index measured below the gap by 3% on average."}, "notes": ["Local fields, which are strong in a molecule or a molecular ion, would lower the index most along its bonds, and can halve the birefringence. The 4f electrons of Pr are held in the core, so every transition from or to them is missing, and the real crystal can absorb light below these onsets.", "The onsets share the error of HSE06's gap. In our tests on six semiconductors with 4f electrons in the core, HSE06's gap was narrower than the measured one, mostly an edge of absorption, by 0.35 eV on average and by up to 0.6.", "Coordinates of k are in the reciprocal axes of the conventional cell.", "The remaining notes are on the crystal's structure and ground state.", "Pr is calculated as trivalent, with its 4f electrons held in the core, so their moment and levels are left out. Its PAW file is pslibrary's, regenerated with an added f projector that was set by agreement with VASP.", "The gap in r²SCAN is usually too narrow, but the 4f levels that are left out, above all Pr's and Tb's, can really lie inside a wide gap, and make the real one narrower still."], "structure": {"cell": {"a": 5.224, "c": 6.896}, "sites": [["Pr", "2a", 0, 0, 0], ["Zn", "4d", 0, 0.5, 0.25], ["P", "2b", 0, 0, 0.5], ["N", "8i", 0.1849, 0.1849, 0.3638]], "relaxed_in": "r²SCAN", "starting_structure": "a calculated one from the Alexandria database"}, "values": {"refractive_index_at_long_wavelengths": 2.41, "electronic_permittivity": 5.79, "refractive_index_at_589_nm": 2.5, "refractive_index_at_589_nm_by_polarisation": {"across c": 2.53, "along c": 2.42}, "birefringence_at_long_wavelengths": 0.104, "birefringence_at_589_nm": 0.117, "abbe_number": 21, "onset_of_direct_absorption_at_1_per_μm_eV": 3.88, "onset_above_band_gap_eV": 0.44, "onset_of_direct_absorption_at_10_per_μm_eV": 4.19, "direct_absorption_at_589_nm_per_μm": 0, "efficiency_of_an_ideal_solar_cell_0.5_μm_thick_by_direct_absorption_percent": 0.2}, "ground_state": {"method": "r²SCAN", "program": "our DFT code", "energy_above_hull_meV_per_atom": 0, "magnetic_order_without_4f_moments": "none"}, "notes_on_the_results": {"notes": ["Every transition is moved up by 0.70 eV, which makes the least direct gap 3.58 eV, as in HSE06. The band gap in HSE06 is 3.44 eV, and without phonons nothing is absorbed between the two.", "The transition across r²SCAN's least direct gap, at the zone-boundary point k = (0, 0, 1), is forbidden or nearly so: its Kane energy 2|p|²/m is under 0.01 eV. The first transition at that point whose mean Kane energy is 1 eV or more lies 1.55 eV higher.", "Direct absorption that is under 1 per μm, but can still matter in a thick piece, begins at the least direct gap of 3.58 eV.", "Some polarisation reaches 1 per μm at 3.79 eV, and at 3.91 eV all of them do, a spread of 0.12 eV. By axis, it is first reached at 3.91 eV across c and 3.79 eV along c.", "Up to 11 eV, the mean ε₂, smoothed by 0.1 eV, has 5 peaks, of which the lowest in energy and the most prominent are 3.6 at 4.5 eV, 6.1 at 5.2 eV, 8.5 at 7.1 eV and 7.0 at 9.2 eV."]}, "run_times": {"this_property": ["Our DFT code, HSE06 single point with band energies (8 atoms, 5×5×5 k-mesh, bands at 4 k-points): 26 s on 16 vCPUs (AMD EPYC).", "Our DFT code, r²SCAN single point with independent-particle optics (8 atoms, 192 k-points, 48-point k-mesh for the optics, 58 bands, k·p interpolation between the k-points): 34 s on 4 vCPUs (Intel Xeon).", "Our DFT code, r²SCAN single point with independent-particle optics (8 atoms, 192 k-points, 1 k-point for the optics, 18 empty bands): 12 s on 4 vCPUs (Intel Xeon).", "Together these used 10 vCPU-minutes."]}}